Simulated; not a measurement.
{"formula": "Pd6Sn2Ge", "space_group": "P-62m", "property": "plasma frequency and Fermi velocity", "method": {"name": "r²SCAN", "program": "The DFT code and BoltzTraP2 26.3.1", "known_error": "In our tests on 28 metals, its plasma frequencies missed the measured ones by 13% in the median and were mostly too high, most of all in the magnets Fe and FeSn, at 1.7 and 2.6 times the measured."}, "notes": ["BoltzTraP2 interpolated the bands from 294 irreducible k-points. The sums over the Fermi surface are at 300 K, without spin–orbit coupling. The plasma frequency is Drude's, unscreened. All electrons are taken to have one mean free path λ, which isn't calculated. Correlations that make electrons heavier are left out."], "structure": {"cell": {"a": 7.009, "c": 3.472}, "sites": [["Pd", "3f", 0.2553, 0, 0], ["Pd", "3g", 0.6155, 0, 0.5], ["Sn", "2c", "1/3", "2/3", 0], ["Ge", "1b", 0, 0, 0.5]], "relaxed_in": "r²SCAN", "starting_structure": "a calculated one from the Open Quantum Materials Database"}, "values": {"plasma_frequency_eV": 4.78, "rms_fermi_velocity_1e5_m_per_s": 8.49, "resistivity_times_mean_free_path_1e-16_ohm_m2": 18.7, "lowest_plasma_frequency_eV": 4.52, "highest_plasma_frequency_eV": 5.26, "resistivity_times_mean_free_path_along_best_axis_1e-16_ohm_m2": 15.4, "resistivity_times_mean_free_path_along_worst_axis_1e-16_ohm_m2": 21.0}, "ground_state": {"method": "r²SCAN", "program": "dft", "energy_above_hull_meV_per_atom": 0, "magnetic_order": "none"}, "notes_on_the_results": {"notes": ["The plasma frequency is 4.52 eV in the ab plane and 5.26 along c, with a root mean square of 4.78. On their own k-mesh, these sums have 0.20 states per eV and atom at the Fermi level.", "The resistivity times λ is 21.0 × 10⁻¹⁶ Ω m² in the ab plane and 15.4 along c, with a harmonic mean of 18.7."]}, "run_times": {"this_property": ["r²SCAN single point with band energies, 2 runs (9 atoms, 396 k-points): 27 s (bands at 56 k-points) and 39 s (bands at 140 k-points) on 4 vCPUs (AMD EPYC).", "r²SCAN single point with band energies, 3 runs (9 atoms, 396 k-points): from 13 s (bands at 294 k-points) to 28 s (bands at 320 k-points) on 16 vCPUs (AMD EPYC), summing to 67 s.", "BoltzTraP2, band interpolation and Boltzmann transport, 3 runs (9 atoms, 4 bands): from 10 s (294 irreducible k-points) to 12 s (140 irreducible k-points) on 4 vCPUs (AMD EPYC), summing to 34 s.", "Together these used 25 vCPU-minutes."]}}